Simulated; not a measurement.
{"formula": "PdSBr2", "space_group": "P-1", "property": "Bader charges", "method": {"name": "r²SCAN+rVV10, with Bader's analysis of the density", "program": "our DFT code", "known_error": "In our tests on over 100 crystals, our DFT code's and VASP's mean charges of an element differed by 0.01 e in the median, and by about 0.3 e at most, in perchlorates, where our DFT code's match a calculation with all the electrons."}, "notes": ["Sites are numbered by element in the order of the structure's list, and are given only where an element's atoms differ by 0.05 e or more.", "A Bader charge is not an oxidation state: in a salt it's usually smaller, and in an alloy it also counts how the atoms share the space.", "Our own script averages the atoms' charges, and gives any maximum of the density on a bond between two like atoms of a non-metal or metalloid to those atoms.", "The remaining notes are on the crystal's structure and ground state.", "In our tests on compounds of Rh, Ir, Pd, Pt or Au with oxygen or a halogen, the gap in r²SCAN+rVV10 was typically 30 to 50% narrower than HSE06's, which may itself be too wide."], "values": {"mean_charges_e": {"Pd": 0.44, "S": -0.05, "Br": -0.2}, "charges_of_unlike_sites_e": {"Br1": -0.06, "Br2": -0.34}, "mean_basin_volumes_Å3": {"Pd": 17.9, "S": 19.9, "Br": 30.8}}, "structure": {"cell": {"a": 4.075, "b": 6.647, "c": 8.346, "alpha": 104.78, "beta": 107.33, "gamma": 101.68}, "sites": [["Pd", "2i", 0.2489, 0.2396, 0.5006], ["S", "2i", 0.2973, 0.0152, 0.6666], ["Br", "2i", 0.2544, 0.1968, 0.9208], ["Br", "2i", 0.1793, 0.4593, 0.2941]], "relaxed_in": "r²SCAN+rVV10", "starting_structure": "a calculated one, made by putting other elements into a structure from the Materials Project or the Crystallography Open Database and relaxing it with the learned potential PET-OMat"}, "ground_state": {"method": "r²SCAN+rVV10", "program": "our DFT code", "energy_above_hull_meV_per_atom": 28, "magnetic_order": "none"}, "run_times": {"this_property": ["Our DFT code, r²SCAN+rVV10 single point with Bader charges (8 atoms, 216 k-points): 15 s on 16 vCPUs (Intel Xeon)."]}}